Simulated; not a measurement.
{"formula": "LaAg3Ti4O12", "space_group": "Im-3", "property": "relaxed structure and formation energy", "method": {"name": "r²SCAN", "program": "dft", "known_error": "On oxides and halides in our tests, it missed measured formation enthalpies by 0.07 eV per atom and volumes by 1% on average. Its competing phases and elements may have used any of our builds. Put on one zero, their energies agreed within 0.13 meV per atom in nine of ten, but about one magnetic run in fifty ended in another state."}, "notes": ["A learned potential took the relaxation's first steps, and DFT finished it. No distortion of lower symmetry was looked for, except any that an order of spins or orbitals brings, so the crystal may be unstable against one.", "The hull is built from a list of measured and predicted phases of these elements, in the same method. Most of those were relaxed by a learned potential and then loosely by DFT, which in a few left the potential's cell as it was.", "In our tests the cohesive energies of 22 transition metals missed by 0.4 eV per atom on average, and a compound carries its elements' errors in proportion.", "The states at the Fermi level are averaged over about 0.1 eV.", "Our list of phases has no other structure of this formula, so none was compared.", "Without a U, r²SCAN can turn an insulating oxide or halide with moments into a metal.", "r²SCAN can give a metal moments that are too large, or that the real one lacks, and can choose the wrong order."], "structure": {"cell": {"a": 7.649}, "sites": [["Ag", "6b", 0, 0.5, 0.5], ["La", "2a", 0, 0, 0], ["Ti", "8c", 0.25, 0.25, 0.25], ["O", "24g", 0, 0.1962, 0.2833]], "relaxed_in": "r²SCAN", "before_relaxation": {"source": "a calculated one from the Open Quantum Materials Database", "space_group": "Im-3", "cell": {"a": 7.656}, "sites": [["Ag", "6b", 0, 0.5, 0.5], ["La", "2a", 0, 0, 0], ["Ti", "8c", 0.25, 0.25, 0.25], ["O", "24g", 0, 0.1939, 0.2841]]}}, "values": {"formation_energy_eV_per_atom": -2.521, "energy_above_hull_meV_per_atom": 22, "cohesive_energy_eV_per_atom": 5.79, "band_gap_eV": 0.0, "states_at_fermi_level_per_eV_per_atom": 0.26, "unenhanced_sommerfeld_coefficient_mJ_per_K2_per_mol_of_atoms": 0.61, "density_g_per_cm3": 6.28, "volume_Å3_per_atom": 11.19, "magnetic_order": "ferromagnetic", "kind_of_order_is_decided_in_this_method": true, "net_moment_μB_per_formula_unit": 2.0, "dimensions_of_bonding": 3, "is_polar": false, "nearest_neighbours_Å": {"Ti–O": 1.97, "Ag–O": 2.24, "La–O": 2.64}, "neighbours": {"Ag": "8 O (4 at 2.24 and 4 at 2.85 Å) [4 more O at 3.18 Å]", "La": "12 O at 2.64 Å [LaO₁₂ icosahedron]", "Ti": "6 O at 1.97 Å [TiO₆ octahedron]", "O": "2 Ti at 1.97 Å (152° apart), 2 Ag at 2.24 and 2.85 Å and 1 La at 2.64 Å"}, "shortest_distances_of_other_pairs_Å": {"Ag–Ti": 3.31, "La–Ti": 3.31, "Ag–Ag": 3.82, "Ag–La": 3.82, "Ti–Ti": 3.82}, "lowest_mixture_of_other_formulas": [{"formula": "La2Ti4O11", "space_group": "C2/c", "share_of_atoms": 0.425, "formation_energy_eV_per_atom": -3.536, "structure_is_by_analogy": true}, {"formula": "TiO2", "space_group": "I4_1/amd", "share_of_atoms": 0.3, "formation_energy_eV_per_atom": -3.326, "structure_is_from": "the Materials Project"}, {"formula": "AgO", "space_group": "P2_1/c", "share_of_atoms": 0.2, "formation_energy_eV_per_atom": -0.156, "structure_is_from": "the Materials Project"}, {"formula": "Ag2O", "space_group": "Pn-3m", "share_of_atoms": 0.075, "formation_energy_eV_per_atom": -0.148, "structure_is_from": "the Materials Project"}], "energy_above_that_mixture_meV_per_atom": 22}, "notes_on_the_results": {"notes": ["Through its 8 O, Ag shares edges with 4 Ag, 2 La and 8 Ti, and corners with 4 La. Through its 12 O, La shares faces with 8 Ti, edges with 6 Ag, and corners with 12 Ag. Through its 6 O, Ti shares faces with 2 La, edges with 6 Ag, and corners with 6 Ti (Ti–O–Ti 152°).", "The formation energy is relative to fcc Ag, double hcp La, ω-Ti (lower in r²SCAN than its usual form) and O₂ molecules.", "The TiO₂ in the mixture lies 14 meV per atom below its usual form, which is in space group P4_2/mnm (COD 9001681).", "Its Fermi level lies about 0.4 eV below a gap of about 0.8 eV, with 2 holes between them for every 20 atoms."]}, "run_times": {"relaxation_and_ground_state": ["The learned potential PET-MAD, first guess at the structure, which DFT may not use (20 atoms): 15 s on 4 vCPUs (AMD EPYC).", "r²SCAN single point, 5 runs (20 atoms): from 10 s (5×5×5 k-mesh, light settings) to 16 s (108 k-points, spin-polarised, light settings) on 4 vCPUs (AMD EPYC), summing to 67 s.", "r²SCAN single point, 12 runs (spin-polarised): from 7 s (20 atoms, 5×5×5 k-mesh, light settings) to 75 s (80 atoms, 64 k-points, light settings) on 16 vCPUs (AMD EPYC), summing to 4.2 min.", "r²SCAN relaxation (20 atoms, 6×6×6 k-mesh, spin-polarised, 5 steps): 13 s on 16 vCPUs (AMD EPYC).", "r²SCAN single point with band energies, 2 runs (20 atoms, 8×8×8 k-mesh, spin-polarised): 12 s (bands at 2 k-points) and 18 s (bands at 57 k-points) on 16 vCPUs (AMD EPYC).", "Together these used 84 vCPU-minutes."]}}